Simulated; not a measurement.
{"formula": "AgInF4", "space_group": "Cmmm", "property": "refractive index and optical absorption", "method": {"name": "r²SCAN by independent particles, moved to HSE06's gap, without excitons, local fields, phonons or spin–orbit coupling", "program": "dft", "known_error": "In our tests on 54 crystals with direct gaps over 1.2 eV, it missed the refractive index measured below the gap by 3% on average, while Abbe numbers were about a quarter too high, and absorption near the edge was often only half the measured."}, "notes": ["The onsets share the error of HSE06's gap. In our tests on 80 compounds of Cu or Ag, HSE06 missed the measured gap by 0.35 eV on average, and was usually too narrow.", "The remaining notes are on the crystal's structure and ground state.", "r²SCAN puts Cu's and Ag's filled d levels too high, so such a compound's gap is typically 1 to 2 eV too narrow, and can close."], "caution": "Some of these results are doubtful; see the notes after them.", "structure": {"cell": {"a": 7.474, "b": 7.681, "c": 3.363}, "sites": [["Ag", "2a", 0, 0, 0], ["In", "2c", 0.5, 0, 0.5], ["F", "4h", 0.2296, 0, 0.5], ["F", "4i", 0, 0.3277, 0]], "relaxed_in": "r²SCAN", "starting_structure": "a calculated one from the Alexandria database"}, "values": {"refractive_index_at_long_wavelengths": 1.55, "electronic_permittivity": 2.4, "refractive_index_at_589_nm": 1.57, "refractive_index_at_589_nm_by_polarisation": {"along a": 1.59, "along b": 1.54, "along c": 1.58}, "birefringence_at_long_wavelengths": 0.044, "birefringence_at_589_nm": 0.048, "abbe_number": 31, "onset_of_direct_absorption_at_1_per_μm_eV": 3.42, "onset_above_band_gap_eV": 0.5, "onset_of_direct_absorption_at_10_per_μm_eV": 6.39, "direct_absorption_at_589_nm_per_μm": 0, "efficiency_of_an_ideal_solar_cell_0.5_μm_thick_by_direct_absorption_percent": 2.0}, "ground_state": {"method": "r²SCAN", "program": "dft", "energy_above_hull_meV_per_atom": 60, "magnetic_order": "none"}, "notes_on_the_results": {"notes": ["Every transition is moved up by 1.49 eV, which makes the least direct gap 2.93 eV, as in HSE06. That is also its band gap, to within 0.02 eV.", "The transition across r²SCAN's least direct gap, at Γ, is forbidden or nearly so: its Kane energy 2|p|²/m is under 0.01 eV. No transition at that point up to 3.0 eV higher has a mean Kane energy of 1 eV.", "Direct absorption that is under 1 per μm, but can still matter in a thick piece, begins at the least direct gap of 2.93 eV.", "Some polarisation reaches 1 per μm at 3.35 eV, and at 3.50 eV all of them do, a spread of 0.14 eV. By axis, it is first reached at 3.37 eV along a, 3.50 eV along b and 3.35 eV along c.", "Up to 10 eV, the mean ε₂, smoothed by 0.1 eV, has a peak of 0.99 at 7.0 eV.", "Sunlight (AM1.5G) offers 2.3 mA/cm² above the band gap of 2.92 eV, of which a film 500 nm thick on a mirror, with no reflection at its front, absorbs 0.8. With only the radiative loss of a perfect absorber with that gap, a film's efficiency would be 2.0%. That is as uncertain as the absorption near the edge.", "The shift exceeds the gap that it corrects, so the strength of the absorption near the edge is uncertain.", "The remaining notes are on the crystal's structure and ground state.", "Another structure of this formula, one from OQMD in space group P2_1/c, lies 41 meV per atom below the crystal."]}, "run_times": {"this_property": ["HSE06 single point with band energies (6 atoms, 200 k-points, bands at 4 k-points): 14 s on 16 vCPUs (AMD EPYC).", "r²SCAN single point with independent-particle optics (6 atoms, 168 k-points, 84-point k-mesh for the optics, 51 bands, k·p interpolation between the k-points): 20 s on 4 vCPUs (AMD EPYC).", "r²SCAN single point with independent-particle optics (6 atoms, 168 k-points, 1 k-point for the optics, 9 empty bands): 6 s on 4 vCPUs (AMD EPYC).", "Together these used 5.5 vCPU-minutes."]}}